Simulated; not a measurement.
{"series": "Responses to fields and strains: ZrO2 with n Ge on cation sites, in a cell of 32 formula units, as a (001) film at +2% strain", "what_changes": "the number n", "about": "These values are gathered from the members' own records, and the series may have further members that aren't given here. A pair of members is compared in the methods that have both. The methods disagree on it if two put it in opposite orders, each by more than any stated margin, and it's otherwise too close to tell if one is within that margin. Signs are counted likewise. A percentage is null where the mean size is within the margin. Agreement between methods doesn't show that they're right.", "quantities": [{"quantity": "the polar phase's static permittivity normal to the film", "methods_and_checks": ["DFT, for one domain at 0 K, from structures that the learned potential PET-MAD proposed. Each functional has its own relaxations. Against measurements, the static permittivity of stress-free cells in r²SCAN+rVV10 had errors of −31 to +145% (8 values) in HfO2 and its alloys and −11 to +27% (6 values) in ZrO2 and its alloys."], "members": [{"member": "n = 0 (Zr32O64)", "r²SCAN+rVV10": 28.6, "r²SCAN": 29.8, "PBEsol": 29.5, "LDA": 27.0}, {"member": "n = 2 (Zr30Ge2O64)", "r²SCAN+rVV10": 32.6, "PBEsol": 33.1, "LDA": 30.5}], "agreement": {"margin": 0.3, "all methods": {"on_each_member's_sign": {"agree": 2, "disagree": 0}, "on_each_pair's_order": {"agree": 1, "disagree": 0}}, "PBEsol against r²SCAN+rVV10": {"on_each_member's_sign": {"agree": 2, "disagree": 0}, "on_each_pair's_order": {"agree": 1, "disagree": 0}, "mean_difference": 0.7, "mean_absolute_difference_as_percent_of_the_mean_size": 2.3, "mean_absolute_difference_in_changes_between_members_as_percent_of_their_mean_size": 10.0}, "LDA against r²SCAN+rVV10": {"on_each_member's_sign": {"agree": 2, "disagree": 0}, "on_each_pair's_order": {"agree": 1, "disagree": 0}, "mean_difference": -1.85, "mean_absolute_difference_as_percent_of_the_mean_size": 6.0, "mean_absolute_difference_in_changes_between_members_as_percent_of_their_mean_size": 12.5}}}, {"quantity": "the polar phase's e33, in C/m²", "methods_and_checks": ["DFT, for one domain at 0 K, from structures that the learned potential PET-MAD proposed. Each functional has its own relaxations. Signs are for an axis along the polarisation, as counted from the fluorite structure. This quantity wasn't checked against measurements in HfO2 or ZrO2."], "members": [{"member": "n = 0 (Zr32O64)", "r²SCAN+rVV10": -2.28, "r²SCAN": -2.16, "PBEsol": -2.19, "LDA": -2.35}, {"member": "n = 2 (Zr30Ge2O64)", "r²SCAN+rVV10": -2.29, "PBEsol": -2.19, "LDA": -2.31}], "agreement": {"margin": 0.015, "all methods": {"on_each_member's_sign": {"agree": 2, "disagree": 0}, "on_each_pair's_order": {"agree": 0, "disagree": 0, "too_close_to_tell": 1}}, "PBEsol against r²SCAN+rVV10": {"on_each_member's_sign": {"agree": 2, "disagree": 0}, "on_each_pair's_order": {"agree": 0, "disagree": 0, "too_close_to_tell": 1}, "mean_difference": 0.095, "mean_absolute_difference_as_percent_of_the_mean_size": 4.2, "mean_absolute_difference_in_changes_between_members_as_percent_of_their_mean_size": null}, "LDA against r²SCAN+rVV10": {"on_each_member's_sign": {"agree": 2, "disagree": 0}, "on_each_pair's_order": {"agree": 0, "disagree": 0, "too_close_to_tell": 1}, "mean_difference": -0.045, "mean_absolute_difference_as_percent_of_the_mean_size": 2.0, "mean_absolute_difference_in_changes_between_members_as_percent_of_their_mean_size": null}}}, {"quantity": "the polar phase's d33 with its plane clamped, in pm/V", "methods_and_checks": ["DFT, for one domain at 0 K, from structures that the learned potential PET-MAD proposed. Each functional has its own relaxations. Signs are for an axis along the polarisation, as counted from the fluorite structure. This quantity wasn't checked against measurements in HfO2 or ZrO2."], "members": [{"member": "n = 0 (Zr32O64)", "r²SCAN+rVV10": -6.64, "r²SCAN": -6.19, "PBEsol": -6.59, "LDA": -6.95}, {"member": "n = 2 (Zr30Ge2O64)", "note": "Its own record lists a doubt. The polar phase's softest strain has a modulus of 28 GPa in r²SCAN+rVV10, 27 GPa in PBEsol and 45 GPa in LDA, so the constants d that involve it are uncertain.", "r²SCAN+rVV10": -6.88, "PBEsol": -7.0, "LDA": -6.82}], "agreement": {"margin": 0.05, "all methods": {"on_each_member's_sign": {"agree": 2, "disagree": 0}, "on_each_pair's_order": {"agree": 0, "disagree": 1}}, "PBEsol against r²SCAN+rVV10": {"on_each_member's_sign": {"agree": 2, "disagree": 0}, "on_each_pair's_order": {"agree": 1, "disagree": 0}, "mean_difference": -0.035, "mean_absolute_difference_as_percent_of_the_mean_size": 1.3, "mean_absolute_difference_in_changes_between_members_as_percent_of_their_mean_size": 70.8}, "LDA against r²SCAN+rVV10": {"on_each_member's_sign": {"agree": 2, "disagree": 0}, "on_each_pair's_order": {"agree": 0, "disagree": 1}, "mean_difference": -0.125, "mean_absolute_difference_as_percent_of_the_mean_size": 2.7, "mean_absolute_difference_in_changes_between_members_as_percent_of_their_mean_size": 154.2}}}, {"quantity": "the tetragonal phase's static permittivity normal to the film, with its fourfold axis in the film's plane", "methods_and_checks": ["DFT, for one domain at 0 K, from structures that the learned potential PET-MAD proposed. Each functional has its own relaxations. Against measurements, the static permittivity of stress-free cells in r²SCAN+rVV10 had errors of −31 to +145% (8 values) in HfO2 and its alloys and −11 to +27% (6 values) in ZrO2 and its alloys."], "members": [{"member": "n = 0 (Zr32O64)", "note": "In every method the tetragonal cell has distorted with the cell's own period, and only 0% of the Hf and Zr that could have eight bonds keep them. That can halve its permittivity.", "r²SCAN+rVV10": 20.3, "r²SCAN": 20.7, "LDA": 19.7}, {"member": "n = 2 (Zr30Ge2O64)", "note": "In every method the tetragonal cell has distorted with the cell's own period, and only 0 to 10% of the Hf and Zr that could have eight bonds keep them. That can halve its permittivity.", "r²SCAN+rVV10": 27.5, "r²SCAN": 25.6, "PBEsol": 26.4, "LDA": 26.7}], "agreement": {"margin": 0.3, "all methods": {"on_each_member's_sign": {"agree": 2, "disagree": 0}, "on_each_pair's_order": {"agree": 1, "disagree": 0}}, "r²SCAN against r²SCAN+rVV10": {"on_each_member's_sign": {"agree": 2, "disagree": 0}, "on_each_pair's_order": {"agree": 1, "disagree": 0}, "mean_difference": -0.75, "mean_absolute_difference_as_percent_of_the_mean_size": 4.8, "mean_absolute_difference_in_changes_between_members_as_percent_of_their_mean_size": 31.9}, "LDA against r²SCAN+rVV10": {"on_each_member's_sign": {"agree": 2, "disagree": 0}, "on_each_pair's_order": {"agree": 1, "disagree": 0}, "mean_difference": -0.7, "mean_absolute_difference_as_percent_of_the_mean_size": 2.9, "mean_absolute_difference_in_changes_between_members_as_percent_of_their_mean_size": 2.8}}}, {"quantity": "the monoclinic phase's static permittivity normal to the film, with its long axis (when stress-free) in the film's plane and its twofold axis in the film's plane", "methods_and_checks": ["DFT, for one domain at 0 K, from structures that the learned potential PET-MAD proposed. Each functional has its own relaxations. Against measurements, the static permittivity of stress-free cells in r²SCAN+rVV10 had errors of −31 to +145% (8 values) in HfO2 and its alloys and −11 to +27% (6 values) in ZrO2 and its alloys."], "members": [{"member": "n = 0 (Zr32O64)", "r²SCAN+rVV10": 22.2, "r²SCAN": 22.6, "PBEsol": 23.3, "LDA": 22.0}, {"member": "n = 2 (Zr30Ge2O64)", "r²SCAN+rVV10": 22.4, "r²SCAN": 22.3, "PBEsol": 23.2, "LDA": 21.9}], "agreement": {"margin": 0.2, "all methods": {"on_each_member's_sign": {"agree": 2, "disagree": 0}, "on_each_pair's_order": {"agree": 0, "disagree": 0, "too_close_to_tell": 1}}, "r²SCAN against r²SCAN+rVV10": {"on_each_member's_sign": {"agree": 2, "disagree": 0}, "on_each_pair's_order": {"agree": 0, "disagree": 0, "too_close_to_tell": 1}, "mean_difference": 0.15, "mean_absolute_difference_as_percent_of_the_mean_size": 1.1, "mean_absolute_difference_in_changes_between_members_as_percent_of_their_mean_size": null}, "PBEsol against r²SCAN+rVV10": {"on_each_member's_sign": {"agree": 2, "disagree": 0}, "on_each_pair's_order": {"agree": 0, "disagree": 0, "too_close_to_tell": 1}, "mean_difference": 0.95, "mean_absolute_difference_as_percent_of_the_mean_size": 4.3, "mean_absolute_difference_in_changes_between_members_as_percent_of_their_mean_size": null}, "LDA against r²SCAN+rVV10": {"on_each_member's_sign": {"agree": 2, "disagree": 0}, "on_each_pair's_order": {"agree": 0, "disagree": 0, "too_close_to_tell": 1}, "mean_difference": -0.35, "mean_absolute_difference_as_percent_of_the_mean_size": 1.6, "mean_absolute_difference_in_changes_between_members_as_percent_of_their_mean_size": null}}}]}